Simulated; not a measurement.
{"formula": "V3O7", "space_group": "C2/c", "property": "orbital make-up of the electronic states", "method": {"name": "r²SCAN+U (U = 1 eV on V), with Löwdin's projections of the states", "program": "our DFT code", "known_error": "In our tests on eleven compounds of Cr to Ni, VASP's U, which acts on other orbitals than our DFT code's, gave the d states 1 to 9 points more of the valence edge, in one made the lowest empty state another band's, and moved the d states' centre up by up to 0.4 eV and the anion's p down by up to 0.6 in the five where those were compared, while another choice of orbitals often changes a share by 10 to 60% of itself."}, "notes": ["Our DFT code projects the states on free atoms' orbitals, made orthogonal by Löwdin's method, and our own script averages over energy, so counts and shares are approximate.", "A shell's centre is the mean energy of the middle 80% of its filled states, over all its element's atoms, and its marks are the means around their 10% and 90% points. Its count includes its share of the bonds, so a formally empty shell has one too.", "What a shell has below the lowest energy that is counted, as in the 2s bands of N, O and F, is left out, so its count can be short.", "Energies are from the valence-band top, and states are counted down to −12 eV. A shell may have gaps between its marks, so its centre is a mean and needn't be a level. Weight in a distant band can pull a mark far out, and the centre too.", "The U lowers the filled states of the shell that it acts on and raises the empty ones, so these figures depend on its size.", "The shares of the highest filled and the lowest empty state are means over any states that are degenerate with them. Those within 0.3 eV can differ, since a flatter band nearby can outweigh that state.", "The rest of the states lies in shells that aren't named, such as most elements' outer s, or in no orbital, as between the atoms. Most metals' empty p shells aren't projected on, so their neighbours' counts and shares take in part of that weight.", "The remaining notes are on the crystal's structure and ground state.", "r²SCAN+U can choose the wrong magnetic order, or give one to a crystal that really has none.", "A U can give moments to a compound with one d electron that really has none, as it does the metal SrVO₃, and VO₂, whose ions really pair."], "caution": "The crystal's structure or ground state is in some doubt; see the notes after the results.", "structure": {"cell": {"a": 22.075, "b": 3.654, "c": 18.294, "beta": 95.71}, "sites": [["V", "4e", 0, 0.1915, 0.25], ["V", "8f", 0.0315, 0.2514, 0.4445], ["V", "8f", 0.1614, 0.2544, 0.2542], ["V", "8f", 0.1702, 0.2454, 0.6241], ["V", "8f", 0.195, 0.186, 0.4404], ["O", "4e", 0, 0.7455, 0.25], ["O", "8f", 0.0026, 0.2481, 0.1405], ["O", "8f", 0.0238, 0.2501, 0.9744], ["O", "8f", 0.0891, 0.251, 0.2668], ["O", "8f", 0.1019, 0.2442, 0.5906], ["O", "8f", 0.1058, 0.2461, 0.4362], ["O", "8f", 0.1722, 0.2467, 0.7311], ["O", "8f", 0.183, 0.2536, 0.1529], ["O", "8f", 0.1929, 0.2603, 0.9396], ["O", "8f", 0.204, 0.2517, 0.3349], ["O", "8f", 0.2137, 0.2528, 0.5483]], "relaxed_in": "r²SCAN+U (U = 1 eV on V)", "starting_structure": "a calculated one from the Materials Project"}, "values": {"filled_shells": {"V 3d": {"electrons_per_atom": 2.9, "centre_eV": -4.3, "lower_mark_eV": -6.0, "upper_mark_eV": -1.3}, "O 2p": {"electrons_per_atom": 4.7, "centre_eV": -3.73, "lower_mark_eV": -5.8, "upper_mark_eV": -1.9}}, "shares_within_0.3_eV_of_the_valence_band_top_percent": {"V 3d": 74, "O 2p": 23, "the rest": 2}, "shares_within_0.3_eV_of_the_conduction_band_bottom_percent": {"V 3d": 83, "O 2p": 16, "the rest": 1}, "shares_of_the_highest_filled_state_percent": {"V 3d": 70, "O 2p": 28, "the rest": 2}, "shares_of_the_lowest_empty_state_percent": {"V 3d": 84, "O 2p": 15, "the rest": 1}, "other_spins_edge_below_the_valence_band_top_eV": 1.2, "other_spins_edge_above_the_conduction_band_bottom_eV": 0.32, "top_and_bottom_have_opposite_spins": false}, "ground_state": {"method": "r²SCAN+U", "program": "our DFT code", "energy_above_hull_meV_per_atom": 0, "magnetic_order": "ferromagnetic", "kind_of_order_is_decided_in_this_method": false}, "notes_on_the_results": {"notes": ["The remaining notes are on the crystal's structure and ground state.", "The magnetic order is undecided, since the lowest states are too close to rank with confidence.", "The gap depends on the order: in r²SCAN+U and on the same k-points, another state, with opposed spins and no net moment, has a gap that is 0.07 eV wider.", "The electrons with a U may settle in several states, and this is the lowest that a search found in this cell."]}, "run_times": {"this_property": ["Our DFT code, r²SCAN+U single point with density of states (60 atoms, 192 k-points, 675-point k-mesh for the density of states, spin-polarised): 10 min on 32 vCPUs (AMD EPYC)."]}}